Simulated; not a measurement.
{"series": "Wet etching by peracetic acid, as an oxidant, with 3 further water molecules: Si(OH)₃ bound to a substituted Si", "what_changes": "the group that leaves", "about": "These values are gathered from the members' own records, and the series may have further members that aren't given here. A pair of members is compared in the methods that have both. The methods disagree on it if two put it in opposite orders, each by more than any stated margin, and it's otherwise too close to tell if one is within that margin. Signs are counted likewise. A percentage is null where the mean size is within the margin. Agreement between methods doesn't show that they're right.", "quantities": [{"quantity": "the free-energy barrier at 25 °C, in kJ/mol, as the largest rise from the separate reactants, their complex or an intermediate", "methods_and_checks": ["Each cluster is a free molecule, whose name gives the bond that breaks after a dash, or as atoms 1 and 2 of its SMILES, and one step's rate isn't a film's etch rate. The functionals' values are def2-TZVPD single points by PySCF 2.15.1, in SMD water unless another continuum is named, on B3LYP-D4's structures, which a learned potential proposed, and with B3LYP-D4's vibrations. Any CCSD(T) is Psi4 1.11's DLPNO, with MP2's correction to the basis limit and ωB97M-V's solvation. The separate reactants are the cluster alone, and the etchant with its waters, each at 1 mol/L but for water, which is pure. Every method's barrier is along the path whose top is the lowest found by ωB97M-V, though it may start from a minimum beside that path, and every method's highest free energy is on that same path, which needn't be the lowest by the other methods. These calculations missed their check against measurements. ωB97M-V's barriers are 13 kJ/mol (17%) off on average for molecules in water, and order 49 of 53 clearly different pairs rightly, but its differences are about as far off as the measured ones are large. Against films' etch rates it's 27 kJ/mol (30%) off for Si, Ge and their compounds, and 44 (54%) too low for metals' oxides. It orders only 24 of 35 clear pairs of films rightly, and wrongly makes nitride faster than silica in dilute HF, and Ge slower than Si in H₂O₂.", "In our oxidations by peroxides, ωB97M-V is on average 14 kJ/mol (about 12% of the barrier) above CCSD(T) at 100 highest saddles whose O–O is over 1.7 Å, by up to 49, but on average level with it at 292 shorter ones. So a barrier with a long O–O is probably too high, and its choice between two mechanisms with unlike O–O lengths is unreliable.", "The products' complex is the lowest oxidised form that was found, which may lie further steps beyond the last saddle."], "members": [{"member": "Si(OH)₃–SiH₃", "note": "Oxidation in several steps.", "ωB97M-V": 83.9, "PBE0-D3(BJ)": 82.4, "r²SCAN-D4": 75.1, "LC-ωPBE-D3(BJ)": 92.2, "CCSD(T)": 94.6, "ωB97M-V in C-PCM": 87.0}, {"member": "Si(OH)₃–SiH₂OH", "note": "Oxidation in several steps. Its record lists a doubt.", "ωB97M-V": 84.9, "PBE0-D3(BJ)": 73.6, "r²SCAN-D4": 68.7, "LC-ωPBE-D3(BJ)": 84.5, "ωB97M-V in C-PCM": 98.2}, {"member": "Si(OH)₃–Si(OH)₃", "note": "Oxidation in several steps.", "ωB97M-V": 87.4, "PBE0-D3(BJ)": 81.9, "r²SCAN-D4": 72.1, "LC-ωPBE-D3(BJ)": 97.0, "ωB97M-V in C-PCM": 90.1}, {"member": "Si(OH)₃–SiH₂F", "note": "Oxidation in several steps. Its record lists a doubt.", "ωB97M-V": 58.8, "PBE0-D3(BJ)": 47.6, "r²SCAN-D4": 25.7, "LC-ωPBE-D3(BJ)": 71.9, "ωB97M-V in C-PCM": 63.2}, {"member": "Si(OH)₃–SiF₃", "note": "Oxidation in several steps.", "ωB97M-V": 31.6, "PBE0-D3(BJ)": 20.9, "r²SCAN-D4": 12.1, "LC-ωPBE-D3(BJ)": 49.4, "ωB97M-V in C-PCM": 40.5}, {"member": "Si(OH)₃–SiH₂CH₃", "note": "Oxidation in several steps.", "ωB97M-V": 73.8, "PBE0-D3(BJ)": 72.4, "r²SCAN-D4": 63.4, "LC-ωPBE-D3(BJ)": 90.9, "ωB97M-V in C-PCM": 78.5}, {"member": "Si(OH)₃–SiH₂BH₃⁻", "note": "Oxidation in several steps.", "ωB97M-V": 89.6, "PBE0-D3(BJ)": 86.4, "LC-ωPBE-D3(BJ)": 98.8, "ωB97M-V in C-PCM": 101.5}, {"member": "Si(OH)₃–SiH₂PH₂", "note": "Oxidation in several steps.", "ωB97M-V": 75.4, "PBE0-D3(BJ)": 75.0, "r²SCAN-D4": 67.8, "LC-ωPBE-D3(BJ)": 89.3, "ωB97M-V in C-PCM": 83.2}]}, {"quantity": "the path's highest free energy above the separate reactants at 25 °C, in kJ/mol", "methods_and_checks": ["Each cluster is a free molecule, whose name gives the bond that breaks after a dash, or as atoms 1 and 2 of its SMILES, and one step's rate isn't a film's etch rate. The functionals' values are def2-TZVPD single points by PySCF 2.15.1, in SMD water unless another continuum is named, on B3LYP-D4's structures, which a learned potential proposed, and with B3LYP-D4's vibrations. Any CCSD(T) is Psi4 1.11's DLPNO, with MP2's correction to the basis limit and ωB97M-V's solvation. The separate reactants are the cluster alone, and the etchant with its waters, each at 1 mol/L but for water, which is pure. Every method's barrier is along the path whose top is the lowest found by ωB97M-V, though it may start from a minimum beside that path, and every method's highest free energy is on that same path, which needn't be the lowest by the other methods. These calculations missed their check against measurements. ωB97M-V's barriers are 13 kJ/mol (17%) off on average for molecules in water, and order 49 of 53 clearly different pairs rightly, but its differences are about as far off as the measured ones are large. Against films' etch rates it's 27 kJ/mol (30%) off for Si, Ge and their compounds, and 44 (54%) too low for metals' oxides. It orders only 24 of 35 clear pairs of films rightly, and wrongly makes nitride faster than silica in dilute HF, and Ge slower than Si in H₂O₂.", "In our oxidations by peroxides, ωB97M-V is on average 14 kJ/mol (about 12% of the barrier) above CCSD(T) at 100 highest saddles whose O–O is over 1.7 Å, by up to 49, but on average level with it at 292 shorter ones. So a barrier with a long O–O is probably too high, and its choice between two mechanisms with unlike O–O lengths is unreliable.", "The products' complex is the lowest oxidised form that was found, which may lie further steps beyond the last saddle."], "members": [{"member": "Si(OH)₃–SiH₃", "ωB97M-V": 83.9, "PBE0-D3(BJ)": 82.4, "r²SCAN-D4": 75.1, "LC-ωPBE-D3(BJ)": 92.2, "CCSD(T)": 94.6, "ωB97M-V in C-PCM": 87.0}, {"member": "Si(OH)₃–SiH₂OH", "ωB97M-V": 84.9, "PBE0-D3(BJ)": 73.6, "r²SCAN-D4": 68.7, "LC-ωPBE-D3(BJ)": 84.5, "ωB97M-V in C-PCM": 98.2}, {"member": "Si(OH)₃–Si(OH)₃", "ωB97M-V": 87.4, "PBE0-D3(BJ)": 81.9, "r²SCAN-D4": 72.1, "LC-ωPBE-D3(BJ)": 97.0, "ωB97M-V in C-PCM": 90.1}, {"member": "Si(OH)₃–SiH₂F", "ωB97M-V": 58.8, "PBE0-D3(BJ)": 47.6, "r²SCAN-D4": 25.7, "LC-ωPBE-D3(BJ)": 71.9, "ωB97M-V in C-PCM": 63.2}, {"member": "Si(OH)₃–SiF₃", "ωB97M-V": 31.6, "PBE0-D3(BJ)": 20.9, "r²SCAN-D4": 12.1, "LC-ωPBE-D3(BJ)": 49.4, "ωB97M-V in C-PCM": 40.5}, {"member": "Si(OH)₃–SiH₂CH₃", "ωB97M-V": 73.8, "PBE0-D3(BJ)": 72.4, "r²SCAN-D4": 63.4, "LC-ωPBE-D3(BJ)": 90.9, "ωB97M-V in C-PCM": 78.5}, {"member": "Si(OH)₃–SiH₂BH₃⁻", "ωB97M-V": 89.6, "PBE0-D3(BJ)": 86.4, "LC-ωPBE-D3(BJ)": 98.8, "ωB97M-V in C-PCM": 101.5}, {"member": "Si(OH)₃–SiH₂PH₂", "ωB97M-V": 75.4, "PBE0-D3(BJ)": 75.0, "r²SCAN-D4": 67.8, "LC-ωPBE-D3(BJ)": 89.3, "ωB97M-V in C-PCM": 83.2}]}, {"quantity": "the free energy of the whole reaction with the neutral reagent, between separate molecules with no explicit water at 25 °C, in kJ/mol", "methods_and_checks": ["Each cluster is a free molecule, whose name gives the bond that breaks after a dash, or as atoms 1 and 2 of its SMILES, and one step's rate isn't a film's etch rate. The functionals' values are def2-TZVPD single points by PySCF 2.15.1, in SMD water unless another continuum is named, on B3LYP-D4's structures, which a learned potential proposed, and with B3LYP-D4's vibrations. Any CCSD(T) is Psi4 1.11's DLPNO, with MP2's correction to the basis limit and ωB97M-V's solvation. The separate reactants are the cluster alone, and the etchant with its waters, each at 1 mol/L but for water, which is pure.", "Against eight measured equilibria, ωB97M-V's net reactions are 28 kJ/mol (109%) too favourable for the four in which HF replaces a borate's OH, and 6 (47%) off on average for the rest."], "members": [{"member": "Si(OH)₃–SiH₃", "ωB97M-V": -550.3, "PBE0-D3(BJ)": -522.1, "r²SCAN-D4": -530.3, "LC-ωPBE-D3(BJ)": -539.9, "CCSD(T)": -558.4, "ωB97M-V in C-PCM": -550.5}, {"member": "Si(OH)₃–SiH₂OH", "ωB97M-V": -585.9, "PBE0-D3(BJ)": -558.0, "r²SCAN-D4": -567.7, "LC-ωPBE-D3(BJ)": -574.6, "CCSD(T)": -594.0, "ωB97M-V in C-PCM": -586.2}, {"member": "Si(OH)₃–Si(OH)₃", "ωB97M-V": -592.6, "PBE0-D3(BJ)": -565.5, "r²SCAN-D4": -575.7, "LC-ωPBE-D3(BJ)": -581.8, "CCSD(T)": -601.7, "ωB97M-V in C-PCM": -592.9}, {"member": "Si(OH)₃–SiH₂F", "ωB97M-V": -585.5, "PBE0-D3(BJ)": -557.6, "r²SCAN-D4": -567.3, "LC-ωPBE-D3(BJ)": -574.2, "CCSD(T)": -594.5, "ωB97M-V in C-PCM": -585.5}, {"member": "Si(OH)₃–SiF₃", "ωB97M-V": -583.7, "PBE0-D3(BJ)": -558.8, "r²SCAN-D4": -569.5, "LC-ωPBE-D3(BJ)": -573.3, "CCSD(T)": -596.4, "ωB97M-V in C-PCM": -584.3}, {"member": "Si(OH)₃–SiH₂CH₃", "ωB97M-V": -563.1, "PBE0-D3(BJ)": -534.7, "r²SCAN-D4": -543.9, "LC-ωPBE-D3(BJ)": -552.5, "CCSD(T)": -570.5, "ωB97M-V in C-PCM": -562.5}, {"member": "Si(OH)₃–SiH₂BH₃⁻", "ωB97M-V": -549.6, "PBE0-D3(BJ)": -522.7, "r²SCAN-D4": -530.3, "LC-ωPBE-D3(BJ)": -540.9, "CCSD(T)": -556.3, "ωB97M-V in C-PCM": -551.9}, {"member": "Si(OH)₃–SiH₂PH₂", "ωB97M-V": -553.8, "PBE0-D3(BJ)": -524.4, "r²SCAN-D4": -532.6, "LC-ωPBE-D3(BJ)": -543.6, "CCSD(T)": -560.1, "ωB97M-V in C-PCM": -553.7}], "agreement": {"margin": 4.0, "all methods": {"on_each_member's_sign": {"agree": 8, "disagree": 0}, "on_each_pair's_order": {"agree": 22, "disagree": 0, "too_close_to_tell": 6}}, "PBE0-D3(BJ) against ωB97M-V": {"on_each_member's_sign": {"agree": 8, "disagree": 0}, "on_each_pair's_order": {"agree": 22, "disagree": 0, "too_close_to_tell": 6}, "mean_difference": 27.6, "mean_absolute_difference_as_percent_of_the_mean_size": 4.8, "mean_absolute_difference_in_changes_between_members_as_percent_of_their_mean_size": 7.1}, "r²SCAN-D4 against ωB97M-V": {"on_each_member's_sign": {"agree": 8, "disagree": 0}, "on_each_pair's_order": {"agree": 22, "disagree": 0, "too_close_to_tell": 6}, "mean_difference": 18.4, "mean_absolute_difference_as_percent_of_the_mean_size": 3.2, "mean_absolute_difference_in_changes_between_members_as_percent_of_their_mean_size": 11.6}, "LC-ωPBE-D3(BJ) against ωB97M-V": {"on_each_member's_sign": {"agree": 8, "disagree": 0}, "on_each_pair's_order": {"agree": 22, "disagree": 0, "too_close_to_tell": 6}, "mean_difference": 10.5, "mean_absolute_difference_as_percent_of_the_mean_size": 1.8, "mean_absolute_difference_in_changes_between_members_as_percent_of_their_mean_size": 4.2}, "CCSD(T) against ωB97M-V": {"on_each_member's_sign": {"agree": 8, "disagree": 0}, "on_each_pair's_order": {"agree": 22, "disagree": 0, "too_close_to_tell": 6}, "mean_difference": -8.42, "mean_absolute_difference_as_percent_of_the_mean_size": 1.5, "mean_absolute_difference_in_changes_between_members_as_percent_of_their_mean_size": 10.4}, "ωB97M-V in C-PCM against ωB97M-V": {"on_each_member's_sign": {"agree": 8, "disagree": 0}, "on_each_pair's_order": {"agree": 22, "disagree": 0, "too_close_to_tell": 6}, "mean_difference": -0.375, "mean_absolute_difference_as_percent_of_the_mean_size": 0.1, "mean_absolute_difference_in_changes_between_members_as_percent_of_their_mean_size": 4.2}}}]}